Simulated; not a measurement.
{"formula": "LaPd4ZnAl2", "space_group": "R-3m", "property": "optical response and colour of a metal", "method": {"name": "r²SCAN", "program": "dft", "known_error": "In our tests on 21 metals, its reflectance near 633 nm missed the measured one by 4 percentage points in the median, but by 19 to 28 in copper, TiN and AuAl₂, and in an earlier test by 38 in VN."}, "notes": ["The spectrum is that of independent particles, without local fields or spin–orbit coupling. The free electrons' damping isn't calculated, but taken as 0.1 eV. The transitions between bands are smeared by 0.1 eV, and their lifetimes, which would smooth peaks and dips, are left out.", "A reflectance is a flat surface's at normal incidence, and the colour is that of its mirror reflection in daylight. They and ε are means over polarisations. The film is free-standing and has that mean ε, and the sunlight is AM1.5G. The sphere is far smaller than the wavelength, and a value for a range is a mean over photon energy.", "r²SCAN misplaces the f levels of La, so the transitions from or to them are unreliable.", "The lowest plasmon is taken as the first energy at which ε₁ rises through zero with an ε₂ under 2, or under 5 if that zero is sharp. The strongest peak of energy loss can lie far higher. Over 8 eV ε₁ often grazes zero, so the plasmon can be many eV wide, and another zero could have counted. Its energy hasn't been tested against measurement."], "values": {"unscreened_plasma_energy_of_free_electrons_eV": 4.98, "least_unscreened_plasma_energy_over_polarisations_eV": 4.03, "polarisation_of_plasmon_and_onset": "across c", "lowest_plasmon_eV": 11.52, "interband_onset_eV": null, "reflectance_percent": {"450 nm": 48, "550 nm": 60, "633 nm": 74, "650 nm": 75}, "permittivity_at_633_nm": {"ε1": -12, "ε2": 9.3}, "interband_ε2": {"0.5 eV": 112, "0.75 eV": 58, "1 eV": 39, "1.25 eV": 32, "1.5 eV": 21, "2 eV": 8.4, "3 eV": 6.8, "5 eV": 6.1}, "plasmonic_quality_−ε1/ε2_at_633_nm": 1.3, "colour_CIELAB": {"L*": 83, "a*": 6, "b*": 13, "C*": 14}, "sunlight_absorbed_by_an_opaque_piece_percent": 31, "daylight_through_a_10_nm_film_percent": 42, "width_of_hyperbolic_range_eV": 0.0, "absorption_of_a_small_sphere_in_water_um2_per_um3": {"400 to 700 nm": 29, "700 to 1350 nm": 3.4}, "mean_interband_ε2_from_800_to_2500_nm": 48}, "structure": {"cell": {"a": 4.266, "c": 26.746}, "sites": [["La", "3a", 0, 0, 0], ["Pd", "6c", 0, 0, 0.1338], ["Pd", "6c", 0, 0, 0.4057], ["Zn", "3b", 0, 0, 0.5], ["Al", "6c", 0, 0, 0.2337]], "relaxed_in": "r²SCAN", "starting_structure": "a calculated one from the Alexandria database"}, "ground_state": {"method": "r²SCAN", "program": "dft", "energy_above_hull_meV_per_atom": 42, "magnetic_order": "none"}, "notes_on_the_results": {"notes": ["The free electrons' plasma energy is 4.98 eV (5.4 across c and 4.0 along c). The plasmon is given for light polarised across c, where the crystal conducts best. That polarisation's ε₁ first rises through zero at 3.89 eV, but with an ε₂ of 6.6 that is too damped to count as a plasmon. The lowest zero that is sharp, or has little loss, is the plasmon at 11.52 eV.", "Up to 8 eV, the mean ε₂ of the transitions between bands has local peaks of 114 at 0.4 eV and 7.6 at 4.7 eV. For light polarised across c, the ε₂ of the transitions between bands is already over 1 at 0.3 eV, the lowest energy that is looked at, so no onset is given. A clear window, in which it stays under 1 just above the plasmon, is looked for only where the plasmon lies under 5 eV.", "The absorption of a small sphere of it in water has no strong, clear peak between 0.5 and 5 eV, but rises to 75 μm² per μm³ by 5 eV. The sphere's plasmon needs ε₁ near −3.5 and a small ε₂.", "From 5.01 eV to 6.40 eV, ε₁ is negative for one polarisation and positive for another, and that is the widest of several such stretches. But to count as hyperbolic it has to be larger in size than ε₂ in both, and no such range is 0.05 eV wide. Within that stretch it comes nearest at 5.69 eV, where ε is −0.91 + 4.4i across c and 0.97 + 4.7i along c."]}, "run_times": {"this_property": ["r²SCAN single point with independent-particle optics (8 atoms, 400 k-points, 126 bands, k·p interpolation between the k-points): 72 s on 4 vCPUs (AMD EPYC)."]}}